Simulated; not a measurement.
{"formula": "HfV2O7", "space_group": "Pa-3", "property": "lattice thermal conductivity", "of": {"temperature_K": 600}, "method": {"name": "the phonons' Boltzmann equation by relaxation times, with three-phonon and isotope scattering, and wave-like tunnelling between branches, on forces from r²SCAN", "program": "The DFT code and phono3py 4.13, with our own scripts for the force constants", "known_error": "In our tests near 300 K, some in PBEsol, crystals that were too anharmonic for this method or had imaginary modes came out at 0.3 to 4 times the measured value."}, "notes": ["The crystal is taken as perfectly ordered, and any mixing of its elements on one kind of site, as in a solid solution, would usually lower the conductivity, and greatly if their masses differ widely.", "The values leave out spin–orbit coupling.", "The remaining notes are on the crystal's structure and ground state.", "In our tests on thirteen oxides of pentavalent V, the gap in r²SCAN was from 13% narrower than the measured one to 30% wider, and more often wider."], "caution": "Some of these results are doubtful; see the notes after them.", "structure": {"cell": {"a": 8.874}, "sites": [["Hf", "4a", 0, 0, 0], ["V", "8c", 0.3854, 0.3854, 0.3854], ["O", "4b", 0.5, 0.5, 0.5], ["O", "24d", 0.0634, 0.7039, 0.4078]], "relaxed_in": "r²SCAN", "starting_structure": "a calculated one from the Materials Project"}, "values": {"conductivity_W_per_m_K": null}, "ground_state": {"method": "r²SCAN", "program": "dft", "energy_above_hull_meV_per_atom": 0, "magnetic_order": "none"}, "notes_on_the_results": {"notes": ["The conductivity isn't settled, since the fitted force constants give imaginary phonons, among them one of 20i cm⁻¹ at R (in the Brillouin zone of Pa-3), with 79% of its kinetic energy on O and 21% on V, so the crystal may be unstable at 0 K in this method, though the error from the fit or the k-points can be as large in a soft mode.", "With the imaginary modes simply left out, phono3py gives 0.99 W/(m K) at 600 K, as a mean over directions. That is by relaxation times and tunnelling, and without four-phonon scattering. It may be far off, and counts as no value. In our test in DFT, five real crystals with modes of up to 110i cm⁻¹ came out at 0.3 to 1.9 times their measured conductivities.", "In its harmonic spectrum, by frozen waves, a mode at Γ or on the zone's boundary is too soft, beside the calculation's noise, to be sure of its frequency or that it's real."]}, "run_times": {"this_property": ["Drawing of randomly displaced supercells: 2 s on 4 vCPUs (AMD EPYC).", "r²SCAN single point, 40 runs: from 10 s (120 atoms, 1 k-point) to 76 s (200 atoms, 4 k-points) on 16 vCPUs, summing to 17 min.", "r²SCAN DFPT permittivity and Born charges with their ground state (40 atoms, 3×3×3 k-mesh, 3×3×3 k-mesh for the density and further k-points of its own for the field's response): 38 s on 16 vCPUs (AMD EPYC).", "phono3py, harmonic phonons, after a fit of force constants to given forces (40 atoms, 125 q-points): 71 s on 16 vCPUs (AMD EPYC).", "phono3py, phonon Boltzmann transport by relaxation times with three-phonon scattering, after a fit of force constants to given forces (40 atoms, 125 q-points): 1.9 min on 16 vCPUs (AMD EPYC).", "Together these used 5.6 vCPU-hours."]}}